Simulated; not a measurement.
{"formula": "KC3O5N4H", "space_group": "P-1", "property": "Seebeck coefficient against doping and temperature", "of": {"carriers": "electrons"}, "method": {"name": "Boltzmann equation at a constant relaxation time, on HSE06's bands with spin–orbit coupling, as our own script fitted them to its levels and r²SCAN's", "program": "The DFT code and BoltzTraP2 26.3.1", "known_error": "In our only tests with gaps over 1 eV in r²SCAN, on three oxides and TiCoSb, whose gaps reach 2.2 eV, it fell short of all 14 measured coefficients, typically by a third."}, "notes": ["BoltzTraP2 interpolated the bands from 61 k-points that symmetry leaves distinct, and misses further points near the edges by about 1 meV.", "Each mass is that of one parabolic band with as many electrons and the same conductivity or Seebeck coefficient.", "The values without an axis are for grains of all orientations side by side. In so low a symmetry the axes are the conductivity's principal ones, which are found anew at each doping and temperature.", "While one sign of carrier conducts, the coefficient depends on how the relaxation time changes with energy, and not on its length. The second set of values has scattering in proportion to the density of states, which in doped crystals missed measurements by more, nearly always falling short, and sometimes had the wrong sign.", "The highest power factor is sought among the dopings of 10¹⁷ to 10²¹ per cm³ that give the coefficient the carriers' own sign, and leave the Fermi level within 0.5 eV of the gap.", "Doping only moves the Fermi level in the static crystal's bands, which is crude at 10²¹ per cm³. Phonon drag and polarons are left out, and whether the crystal can be so doped or so heated isn't calculated.", "The remaining notes are on the crystal's structure and ground state.", "The gap in r²SCAN is typically 20 to 30% too narrow, by our tests."], "caution": "Some of these results are doubtful; see the notes after them.", "values": {"net_doping_per_cm3": [1e+18, 1e+19, 1e+20, 1e+21], "seebeck_coefficient_microvolt_per_K": {"300 K": [-749, -550, -352, -157], "600 K": [-786, -588, -389, -186], "900 K": [-795, -597, -398, -194]}, "seebeck_coefficient_with_scattering_by_density_of_states_microvolt_per_K": {"300 K": [-703, -504, -306, -111], "600 K": [-760, -562, -363, -162], "900 K": [-780, -582, -383, -179]}, "seebeck_coefficient_by_axis_microvolt_per_K": {"best conducting": {"300 K": [-750, -551, -353, -158], "600 K": [-786, -588, -389, -186], "900 K": [-796, -597, -398, -194]}, "second": {"300 K": [-733, -535, -337, -144], "600 K": [-778, -580, -381, -179], "900 K": [-791, -592, -394, -190]}, "third": {"300 K": [-798, -600, -401, -194], "600 K": [-803, -604, -405, -199], "900 K": [-804, -605, -406, -201]}}, "conductivity_over_relaxation_time_1e18_per_ohm_m_s": {"300 K": [0.0022, 0.022, 0.22, 1.8], "600 K": [0.0011, 0.011, 0.11, 1.0], "900 K": [0.00076, 0.0076, 0.075, 0.68]}, "conductivity_over_relaxation_time_by_axis_1e18_per_ohm_m_s": {"best conducting": {"300 K": [0.0048, 0.048, 0.47, 4.0], "600 K": [0.0025, 0.025, 0.25, 2.2], "900 K": [0.0017, 0.017, 0.17, 1.5]}, "second": {"300 K": [0.0015, 0.015, 0.14, 1.1], "600 K": [0.00069, 0.0069, 0.068, 0.6], "900 K": [0.00044, 0.0044, 0.044, 0.39]}, "third": {"300 K": [0.00036, 0.0036, 0.036, 0.36], "600 K": [0.00024, 0.0024, 0.024, 0.22], "900 K": [0.00017, 0.0017, 0.017, 0.15]}}, "fermi_level_above_the_conduction_band_bottom_eV": {"300 K": [-0.18, -0.12, -0.06, 0.01], "600 K": [-0.41, -0.29, -0.17, -0.05], "900 K": [-0.65, -0.47, -0.29, -0.1]}, "conductivity_mass_in_electron_masses": {"300 K": [13, 13, 13, 15], "600 K": [25, 25, 25, 28], "900 K": [37, 37, 37, 41]}, "seebeck_mass_in_electron_masses": {"300 K": [7.2, 7.2, 7.2, 6.5], "600 K": [4.8, 4.8, 4.8, 4.2], "900 K": [3.5, 3.5, 3.4, 3.0]}, "highest_power_factor_over_relaxation_time_1e10_W_per_m_K2_s": {"300 K": 4.8, "600 K": 3.5, "900 K": 2.6}, "doping_at_that_power_factor_per_cm3": {"300 K": 7e+20, "600 K": 8e+20, "900 K": 9e+20}, "seebeck_coefficient_at_that_power_factor_microvolt_per_K": {"300 K": -189, "600 K": -203, "900 K": -204}, "gap_of_these_bands_eV": 3.84}, "structure": {"cell": {"a": 6.815, "b": 7.218, "c": 7.836, "alpha": 85.09, "beta": 82.54, "gamma": 65.01}, "sites": [["K", "2i", 0.1909, 0.1642, 0.4354], ["C", "2i", 0.2376, 0.1319, 0.902], ["C", "2i", 0.3903, 0.3282, 0.8403], ["C", "2i", 0.4876, 0.4552, 0.7418], ["O", "2i", 0.1611, 0.7176, 0.7737], ["O", "2i", 0.1991, 0.5404, 0.4042], ["O", "2i", 0.1983, 0.8244, 0.2863], ["O", "2i", 0.2804, 0.1776, 0.0501], ["O", "2i", 0.4222, 0.7771, 0.6247], ["N", "2i", 0.301, 0.2183, 0.7681], ["N", "2i", 0.2961, 0.6356, 0.3193], ["N", "2i", 0.3556, 0.6583, 0.7106], ["N", "2i", 0.3835, 0.3098, 0.0079], ["H", "2i", 0.1588, 0.0292, 0.9064]], "relaxed_in": "r²SCAN", "starting_structure": "a measured one from the Crystallography Open Database"}, "ground_state": {"method": "r²SCAN", "program": "dft", "energy_above_hull_meV_per_atom": 711, "magnetic_order": "none"}, "notes_on_the_results": {"notes": ["The electrons are so heavy that they may hop rather than move in bands, which the calculation assumes.", "The bands are r²SCAN's, corrected by a fit to HSE06's own levels at 40 k-points. Near the edges the fit misses a point that is left out of it by about 3 meV, on average.", "The bands have a gap of 3.84 eV, against a gap of 2.98 eV in r²SCAN with spin–orbit coupling.", "Within 0.3 eV of their bottom, the conduction bands have minima at the zone-boundary point k = (0, 0.5, 0) (one valley) and at the zone-boundary point k = (0, 0.5, 0.5) (one valley, 0.04 eV higher). Here k is in the reciprocal axes of the conventional cell. Valleys with a barrier of under 15 meV between them count as one."]}, "run_times": {"this_property": ["r²SCAN+SOC single point with band energies, 4 runs (28 atoms, 36 k-points): from 16 s (bands at 4 k-points) to 40 s (bands at 61 k-points) on 16 vCPUs (AMD EPYC), summing to 1.8 min.", "Gaussian-process model of a hybrid's correction to the bands, 3 runs: 1 s each on 4 vCPUs (Intel Xeon), summing to 3 s.", "HSE06+SOC single point with band energies, 3 runs (28 atoms, 18 k-points, light settings): from 73 s to 90 s (both of those: bands at 9 k-points) on 32 vCPUs (AMD EPYC), summing to 4.0 min.", "BoltzTraP2, band interpolation and Boltzmann transport (28 atoms, 6 bands, 61 irreducible k-points): 3 s on 4 vCPUs (Intel Xeon).", "BoltzTraP2, band interpolation and search for valleys (28 atoms, 6 bands, 61 irreducible k-points): 2 s on 4 vCPUs (Intel Xeon).", "Together these used 2.6 vCPU-hours."]}}